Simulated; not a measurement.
{"formula": "Sr3MgGe2O8", "space_group": "C2/c", "property": "large polarons", "method": {"name": "r²SCAN, by Fröhlich's model and Feynman's solution of it, from the band masses, the Born charges and the vibrations at Γ", "program": "dft", "known_error": "In our tests on six simple semiconductors and halides, the electrons' coupling lay within 20% of the value that follows from measurements in five (listed by Devreese, arXiv:cond-mat/0004497) and was half of it in CuCl (whose measured phonon we took from memory), and holes, edges of d or f bands and compounds of Pb, Bi or Po weren't tested."}, "notes": ["Masses are in electron masses, at the polar phonons' energy from each band edge, and α is the Fröhlich coupling. The model leaves out short-range forces, which can trap a carrier whatever its α.", "Here k is in the reciprocal vectors of the cell that is given.", "The remaining notes are on the crystal's structure and ground state.", "The gap in r²SCAN is typically 20 to 30% too narrow, by our tests."], "structure": {"cell": {"a": 9.614, "b": 5.608, "c": 14.072, "beta": 90.97}, "sites": [["Sr", "4e", 0, 0.0624, 0.25], ["Sr", "8f", 0.1732, 0.4804, 0.5846], ["Mg", "4a", 0, 0, 0], ["Ge", "8f", 0.1592, 0.4819, 0.8616], ["O", "8f", 0.0609, 0.2234, 0.8812], ["O", "8f", 0.0748, 0.2878, 0.4259], ["O", "8f", 0.1784, 0.4051, 0.2484], ["O", "8f", 0.1826, 0.0507, 0.075]], "relaxed_in": "r²SCAN", "starting_structure": "a guess, made by putting other elements into another crystal's structure, and relaxing or resizing it with learned potentials"}, "values": {"electron_frohlich_coupling": 2.73, "electron_polaron_binding_meV": 139, "electron_polaron_mass_m_e": 0.72, "hole_frohlich_coupling": null, "hole_polaron_binding_meV": null, "hole_polaron_mass_m_e": null, "mean_longitudinal_polar_phonon_meV": 49}, "ground_state": {"method": "r²SCAN", "program": "dft", "energy_above_hull_meV_per_atom": 1, "magnetic_order": "none"}, "notes_on_the_results": {"notes": ["ε∞ is 3.23 and ε₀ is 15.5, and 1/ε∞ − 1/ε₀, as a mean over directions, is 0.244. The longitudinal polar modes that screen most lie between 20 and 103 meV. One mean stands for them only roughly.", "Electrons, at Γ: the conductivity mass is 0.41, and α uses ⟨√m⟩² = 0.41. Summed over the polar modes, α is 2.73, and with a mean phonon of 49 meV the length √(ħ/2mω) is 13.7 Å. The polaron is bound by 139 meV, and its mass is 0.72.", "Holes, at Γ: the conductivity mass is 3.7, and α uses ⟨√m⟩² = 7.2, over 2 bands. Summed over the polar modes, α is 11.29, and with a mean phonon of 49 meV the length √(ħ/2mω) is 3.3 Å. The polaron is bound by 809 meV, and its mass is 2400. With the band's anisotropy, the coupling is taken to add to the polaron's mass as α = 14.36 would in a round band. The bands' mixing, which is left out, would make the polaron heavier. By direction and band, the masses run from about 1.2 to 30 or more, so one mass stands for them only roughly. The polaron's binding and mass are unsure, since so strongly coupled a carrier may well trap itself and hop, which a large polaron's model doesn't describe. None of these numbers for the holes counts as a value, since in r²SCAN another valley at the zone-boundary point k = (0.5, 0.5, −0.5), or a flat stretch of the band, lies within 0.05 eV of their edge, and the model leaves that out."]}, "run_times": {"this_property": ["r²SCAN DFPT Γ-point phonons, permittivity and Born charges with their ground state (28 atoms, 32 k-points, further k-points of its own for the field's response): 1.9 min on 16 vCPUs (Intel Xeon).", "r²SCAN single point with band energies, 4 runs (28 atoms, 32 k-points): from 10 s (bands at 22 k-points) to 42 s (bands at 105 k-points) on 16 vCPUs (Intel Xeon), summing to 76 s.", "Together these used 51 vCPU-minutes."]}}